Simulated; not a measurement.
{"formula": "BaRhOF4", "space_group": "Pbcm", "property": "magnetic moments under pressure", "method": {"name": "r²SCAN, from cells of slightly less and more volume with the shape and atoms relaxed, at 0 K", "program": "dft", "known_error": "In our tests of r²SCAN on three strongly magnetic metals, the net moment's fall with pressure was within 12% of the measured one in two of them, but three times too small in YFe₂, and in 29 crystals whose d ln m/d ln V was 1 or more, another meta-GGA found no magnetic order in half, and typically differed by a factor of two in the rest."}, "notes": ["The remaining notes are on the crystal's structure and ground state.", "Without a U, r²SCAN can turn an insulating oxide or halide with moments into a metal.", "r²SCAN can give a metal moments that are too large, or that the real one lacks, and can choose the wrong order."], "caution": "Some of these results are doubtful; see the notes after them.", "structure": {"cell": {"a": 5.227, "b": 13.775, "c": 5.483}, "sites": [["Ba", "4d", 0.236, 0.0928, 0.25], ["Rh", "4d", 0.1946, 0.8242, 0.25], ["O", "4c", 0.9574, 0.25, 0], ["F", "4d", 0.1095, 0.4112, 0.25], ["F", "4d", 0.4852, 0.2548, 0.25], ["F", "8e", 0.3248, 0.5806, 0.5059]], "relaxed_in": "r²SCAN", "starting_structure": "a guess, made by putting other elements into another crystal's structure, and relaxing or resizing it with learned potentials"}, "values": {"log_moment_slope_with_log_volume": 0.03, "hydrostatic_bulk_modulus_GPa": 50.8}, "ground_state": {"method": "r²SCAN", "program": "dft", "energy_above_hull_meV_per_atom": 0, "magnetic_order": "ferromagnetic", "kind_of_order_is_decided_in_this_method": false}, "notes_on_the_results": {"notes": ["With 2% less and more volume (steps of 0.02 in ln V), and the shape and atoms relaxed, in the same magnetic order, the pressure changes by +1.08 and −0.95 GPa, which is a bulk modulus of 50.8 GPa. Each 1% of volume changes a by 0.90%, b by 0.06% and c by 0.04%.", "The integral of the spin density's size, which is 0.15 μB per atom, changes by −0.05% when squeezed and by +0.05% when stretched, so d ln m/d ln V is 0.03. The net moment doesn't change.", "Its elastic constants didn't settle whether the structure is mechanically stable, and these results are for it with its symmetry kept.", "The remaining notes are on the crystal's structure and ground state.", "The magnetic order is undecided, since the lowest states are too close to rank with confidence.", "The ground state's Fermi level lies about 1.1 eV below a gap of about 1.1 eV, with 4 holes between them for every 28 atoms.", "The ground state leaves out spin–orbit coupling, which is strong on Rh, and can change or remove the moments, and with them the order and any gap."]}, "run_times": {"this_property": ["r²SCAN relaxation in a fixed cell, 6 runs (28 atoms, 240 k-points, spin-polarised): from 57 s (2 steps) to 2.0 min (5 steps) on 16 vCPUs (AMD EPYC), summing to 9.0 min."]}}